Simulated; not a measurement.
{"formula": "V2Pt3", "space_group": "I4/mmm", "property": "relaxed structure and formation energy", "method": {"name": "r²SCAN", "program": "our DFT code", "known_error": "On magnetic metals in our tests, it missed measured formation enthalpies by 0.08 eV per atom and volumes by 2% on average. Its competing phases and elements may have used any of our builds. Put on one zero, their energies agreed within 0.13 meV per atom in nine of ten, but about one magnetic run in fifty ended in another state."}, "notes": ["A learned potential took the relaxation's first steps, and DFT finished it. No distortion of lower symmetry was looked for, except any that an order of spins or orbitals brings, so the crystal may be unstable against one.", "The values with spin–orbit coupling rest on a further run, with no atom moved and the spins started along c. All the others leave it out. In our tests on six compounds, our DFT code and VASP differed by 0.01 eV per atom on average in the coupling's effect on the formation energy.", "The hull is built from a list of measured and predicted phases of these elements, in the same method. Most of those were relaxed by a learned potential and then loosely by DFT, which in a few left the potential's cell as it was.", "In our tests the cohesive energies of 22 transition metals missed by 0.4 eV per atom on average, and a compound carries its elements' errors in proportion.", "The states at the Fermi level are averaged over about 0.1 eV.", "A label such as Pt1 counts that element's sites, in the structure's order.", "The formation energy is relative to bcc V and fcc Pt.", "Our list of phases has no other structure of this formula, so none was compared."], "caution": "Some of these results are doubtful; see the notes after them.", "structure": {"cell": {"a": 2.724, "c": 19.424}, "sites": [["V", "4e", 0, 0, 0.4007], ["Pt", "2a", 0, 0, 0], ["Pt", "4e", 0, 0, 0.1936]], "relaxed_in": "r²SCAN", "before_relaxation": {"source": "a calculated one from the Alexandria database", "space_group": "I4/mmm", "cell": {"a": 2.73, "c": 19.557}, "sites": [["V", "4e", 0, 0, 0.4006], ["Pt", "2a", 0, 0, 0], ["Pt", "4e", 0, 0, 0.1931]]}}, "values": {"formation_energy_eV_per_atom": -0.612, "energy_above_hull_meV_per_atom": 29, "cohesive_energy_eV_per_atom": 5.89, "band_gap_eV": 0.0, "states_at_fermi_level_per_eV_per_atom": 0.65, "unenhanced_sommerfeld_coefficient_mJ_per_K2_per_mol_of_atoms": 1.53, "density_g_per_cm3": 15.83, "volume_Å3_per_atom": 14.41, "magnetic_order": "antiferromagnetic", "kind_of_order_is_decided_in_this_method": true, "net_moment_μB_per_formula_unit": 0.0, "formation_energy_with_spin_orbit_eV_per_atom": -0.599, "band_gap_with_spin_orbit_eV": 0.0, "states_at_fermi_level_with_spin_orbit_per_eV_per_atom": 0.63, "dimensions_of_bonding": 3, "is_polar": false, "nearest_neighbours_Å": {"V–Pt": 2.66, "Pt–Pt": 2.72}, "neighbours": {"V": "8 Pt (4 at 2.66 and 4 at 2.73 Å) and 4 V at 2.72 Å [cuboctahedron]", "Pt1": "4 Pt at 2.72 Å and 8 V at 2.73 Å [cuboctahedron]", "Pt2": "4 V at 2.66 Å and 8 Pt (4 at 2.72 and 4 at 2.92 Å) [cuboctahedron]"}, "lowest_mixture_of_other_formulas": [{"formula": "VPt2", "space_group": "Immm", "share_of_atoms": 0.6, "formation_energy_eV_per_atom": -0.615, "structure_is_from": "the Materials Project"}, {"formula": "VPt", "space_group": "Pmma", "share_of_atoms": 0.4, "formation_energy_eV_per_atom": -0.678, "structure_is_from": "the Materials Project"}], "energy_above_that_mixture_meV_per_atom": 29}, "notes_on_the_results": {"notes": ["The relaxed crystal is itself among the listed phases, one from Alexandria.", "Only some starts reach its moments, and DFT often gives such a metal moments that the real one lacks, so this one's may not be real."]}, "run_times": {"relaxation_and_ground_state": ["The learned potential PET-OMat, first guess at the structure, which DFT may not use (5 atoms): 11 s on 4 vCPUs (AMD EPYC).", "Our DFT code, r²SCAN single point, 17 runs: from 4 s (5 atoms, 648 k-points, light settings) to 47 s (10 atoms, 800 k-points, spin-polarised) on 4 vCPUs, summing to 4.0 min.", "Our DFT code, r²SCAN single point, 4 runs (spin-polarised): from 7 s (10 atoms, 324 k-points, light settings) to 1.9 min (20 atoms, 400 k-points) on 16 vCPUs, summing to 3.8 min.", "Our DFT code, r²SCAN relaxation, 5 runs: from 8 s (5 atoms, 512 k-points, 5 steps) to 69 s (10 atoms, 800 k-points, spin-polarised, 4 steps) on 4 vCPUs, summing to 2.0 min.", "Our DFT code, r²SCAN relaxation (20 atoms, 144 k-points, spin-polarised, 7 steps): 1.7 min on 16 vCPUs (Intel Xeon).", "Our DFT code, r²SCAN relaxation, 3 runs (spin-polarised): from 4 s (10 atoms, 800 k-points, 4 steps) to 8 s (20 atoms, 400 k-points, 4 steps) on one H100 GPU, summing to 17 s.", "Our DFT code, r²SCAN single point with band energies (10 atoms, 800 k-points, bands at 270 k-points, spin-polarised): 92 s on 4 vCPUs (Intel Xeon 6975P-C).", "Our DFT code, r²SCAN single point with density of states (10 atoms, 160 k-points, 1,280-point k-mesh for the density of states, spin-polarised): 15 s on 16 vCPUs (AMD EPYC).", "Our DFT code, r²SCAN+SOC single point with density of states (10 atoms, 160 k-points, 1,280-point k-mesh for the density of states): 7.9 min on 4 vCPUs (AMD EPYC 9R45).", "Together these used 2.6 vCPU-hours and 17 s of an H100."]}}